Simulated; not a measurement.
{"material": "amorphous Zr₅₃Ta₃₁Hf₁₆ oxide", "family": "amorphous high-κ oxides", "design": {"base": "Zr", "second": "Hf", "second_percent": 16, "third": "Ta", "third_percent": 31, "fourth": null, "fourth_percent": 0, "nitrogen": 0}, "nominal_atomic_percent": {"Hf": 5.07, "O": 68.3, "Ta": 9.83, "Zr": 16.8}, "method": "One cell of this glass, which learned potentials quenched from the melt and DFT then relaxed. One cell's values scatter about the glass's. Springs kept the hot anions from pairing. So fast a quench leaves more disorder than a real glass has, and the composition may really crystallise or unmix. VASP then calculated the cells in r²SCAN+rVV10 at one k-point, without spin. A cell counts as relaxed if no force is over 0.15 eV/Å. A learned potential proposes how the ions follow a strain or a field, and directions in which it slides are pinned. That can leave one cell's modulus a fifth too high. The moduli are Voigt's averages, an upper bound. Neighbours are counted within 1.32 times the cation's usual distance to its three nearest anions, and their means are over the cations. The mean bond length averages each kind of bond's median. The formation energy is from the elements' crystals and molecules, whose runs had their own cutoff and k-meshes, with no correction. The electrons' responses are plain r²SCAN's. The spectrum is of independent electrons on a finer mesh, with the empty bands raised by HSE06's shift. Tauc's line is fitted where α is 30,000 to 200,000 per cm, and no gap is given where it ends well below the cells' lowest transitions. The index is at 633 nm, from ε∞ in a finite field, with that spectrum's dispersion.", "check_against_measurements": {"summary": "Against measurements on dense films and bulk glasses of oxides and oxynitrides, this method's mean error, and its root-mean-square error in a change, were: density 1% low and 5% (45 cases); Young's modulus 18% low and 21% (29 cases); index 1% high and 3% (34 cases); dielectric constant κ 3% low and 37% (76 cases); Tauc gap 13% low and 23% (31 cases, and 1 with no value). Over amorphous materials of all sorts, they were 1% high and 2% for 50 bond lengths, and 1% high and 13% for 53 coordination numbers. No formation energy or thermal conductivity was compared.", "properties": {"density": {"bar": "met", "least_change_taken_as_resolved": "12%"}, "Young's modulus": {"bar": "missed, with an error in a change of 21% (23% among films), against a bar of 11% and 64% for predicting no change", "least_change_taken_as_resolved": "26%"}, "refractive index": {"bar": "missed, with an error in a change of 4.1% among films, against a bar of 3.5% and 19% for predicting no change", "least_change_taken_as_resolved": "7%"}, "dielectric constant κ": {"bar": "missed, with an error in a change of 37% (45% among films), against a bar of 15% and 90% for predicting no change", "least_change_taken_as_resolved": "57%"}, "Tauc gap": {"bar": "missed, with an error in a change of 23%, against a bar of 9% and 39% for predicting no change", "least_change_taken_as_resolved": "26%"}, "mean bond length": {"bar": "missed, with an error in a change of 2.7% among films, against a bar of 2% and 22% for predicting no change", "least_change_taken_as_resolved": "4%"}, "mean coordination number": {"bar": "missed, with an error in a change of 13% (15% among films), against a bar of 10% and 69% for predicting no change", "least_change_taken_as_resolved": "17%"}}}, "known_limit": "In the comparison with measurements, five of nine films with much La or Zr had a calculated κ of 1.6 to 1.8 times the measured one, though two of LaLuO₃ had a third too little. So a rise in κ that comes from adding either may not be real.", "atoms_in_the_cell": {"Hf": 5, "O": 69, "Ta": 10, "Zr": 17}, "density_g_per_cm3": 6.846, "youngs_modulus_gpa": 136.351, "mean_coordination": 6.25, "mean_bond_length_angstrom": 2.088, "formation_energy_ev_per_atom": -3.453, "bulk_modulus_gpa": 115.489, "shear_modulus_gpa": 52.313, "failures": [], "structure_from_the_learned_potential": {"cubic_cell_side_angstrom": 10.943, "positions_angstrom": {"Hf": [[9.936, 1.217, 6.105], [10.872, 6.175, 10.457], [10.37, 4.333, 5.165], [3.193, 8.452, 3.796], [2.601, 3.407, 10.288]], "O": [[10.637, 2.964, 6.784], [7.605, 0.489, 10.29], [6.464, 10.018, 7.05], [9.67, 2.6, 4.403], [2.565, 6.489, 3.598], [3.493, 4.807, 0.966], [5.576, 8.254, 9.558], [5.421, 6.774, 1.15], [5.402, 2.685, 4.141], [6.14, 4.0, 0.828], [1.201, 5.007, 5.743], [0.535, 0.877, 3.081], [6.631, 10.921, 4.189], [1.802, 10.884, 0.646], [10.749, 10.252, 9.895], [7.321, 8.539, 0.276], [6.207, 1.69, 1.856], [3.872, 9.386, 7.744], [9.613, 4.635, 9.749], [2.152, 1.667, 9.344], [9.572, 10.604, 7.355], [3.778, 6.327, 9.679], [3.854, 2.171, 0.75], [1.17, 2.511, 0.639], [1.076, 7.861, 9.912], [2.826, 3.92, 8.027], [0.886, 0.273, 5.874], [8.212, 10.666, 2.078], [3.358, 1.092, 6.702], [4.778, 7.461, 4.609], [1.51, 9.371, 7.887], [0.305, 4.827, 3.132], [5.733, 3.379, 6.841], [7.137, 8.159, 5.083], [5.344, 10.59, 0.625], [9.372, 0.04, 4.45], [8.741, 3.053, 1.699], [9.938, 8.595, 3.87], [9.427, 5.863, 0.996], [5.567, 1.161, 8.808], [5.2, 5.063, 3.211], [3.797, 0.403, 3.01], [9.844, 7.939, 6.633], [3.851, 6.998, 7.186], [9.423, 7.206, 9.313], [1.776, 8.933, 5.244], [6.881, 5.565, 4.977], [10.28, 1.992, 9.209], [3.552, 8.526, 1.757], [1.278, 4.815, 10.18], [6.905, 5.828, 10.093], [3.859, 4.859, 5.572], [2.697, 3.364, 2.906], [8.229, 1.822, 7.155], [9.012, 4.891, 6.76], [1.067, 6.567, 1.35], [3.332, 8.846, 10.365], [1.521, 6.648, 7.904], [7.58, 3.046, 9.728], [1.452, 9.144, 2.791], [8.029, 7.45, 2.705], [10.31, 8.578, 1.084], [4.686, 3.62, 9.712], [10.095, 0.803, 0.803], [5.904, 9.021, 2.575], [8.398, 9.36, 9.092], [6.972, 7.285, 7.581], [9.501, 6.036, 4.459], [4.054, 9.741, 5.27]], "Ta": [[5.017, 5.43, 10.703], [2.623, 10.309, 6.503], [2.834, 7.947, 8.691], [5.537, 4.232, 5.155], [5.134, 8.73, 0.472], [5.607, 0.069, 2.66], [7.441, 7.629, 9.47], [2.559, 5.403, 6.915], [0.526, 1.078, 10.272], [2.001, 5.199, 2.466]], "Zr": [[4.793, 3.299, 2.277], [2.226, 1.392, 2.033], [8.03, 9.421, 3.749], [5.393, 8.465, 6.451], [8.984, 10.007, 0.234], [1.615, 8.869, 0.752], [6.108, 1.863, 10.641], [4.344, 2.391, 7.827], [8.406, 6.741, 6.104], [9.136, 3.397, 8.238], [0.35, 10.025, 4.204], [10.401, 8.883, 8.259], [8.22, 4.318, 0.299], [9.433, 1.441, 2.625], [6.176, 6.86, 3.299], [7.577, 0.156, 8.191], [10.032, 6.915, 2.625]]}}, "structure_relaxed_by_dft": {"cubic_cell_side_angstrom": 10.912, "positions_angstrom": {"Hf": [[9.911, 1.222, 6.089], [10.837, 6.158, 10.403], [10.347, 4.322, 5.138], [3.171, 8.408, 3.811], [2.605, 3.378, 10.255]], "O": [[10.612, 2.971, 6.761], [7.573, 0.48, 10.264], [6.455, 9.973, 7.032], [9.633, 2.589, 4.393], [2.549, 6.45, 3.598], [3.491, 4.782, 0.958], [5.549, 8.221, 9.533], [5.408, 6.756, 1.146], [5.391, 2.653, 4.142], [6.122, 3.992, 0.835], [1.207, 5.005, 5.711], [0.522, 0.871, 3.093], [6.622, 10.894, 4.217], [1.781, 10.854, 0.653], [10.706, 10.22, 9.858], [7.287, 8.51, 0.274], [6.217, 1.702, 1.86], [3.868, 9.371, 7.729], [9.601, 4.615, 9.709], [2.134, 1.638, 9.307], [9.539, 10.59, 7.354], [3.759, 6.307, 9.644], [3.858, 2.158, 0.721], [1.173, 2.501, 0.637], [1.072, 7.848, 9.884], [2.801, 3.898, 8.035], [0.882, 0.278, 5.879], [8.144, 10.636, 2.076], [3.372, 1.114, 6.653], [4.766, 7.425, 4.604], [1.51, 9.359, 7.873], [0.297, 4.795, 3.109], [5.798, 3.379, 6.829], [7.113, 8.128, 5.063], [5.325, 10.577, 0.634], [9.335, 0.029, 4.453], [8.722, 3.061, 1.713], [9.918, 8.57, 3.817], [9.397, 5.851, 0.967], [5.543, 1.165, 8.763], [5.169, 5.032, 3.214], [3.803, 0.465, 3.011], [9.824, 7.983, 6.546], [3.816, 6.986, 7.162], [9.401, 7.168, 9.224], [1.767, 8.89, 5.261], [6.906, 5.542, 4.934], [10.229, 1.975, 9.171], [3.546, 8.496, 1.772], [1.296, 4.807, 10.202], [6.887, 5.804, 10.048], [3.871, 4.821, 5.599], [2.688, 3.338, 2.896], [8.197, 1.82, 7.109], [8.998, 4.889, 6.733], [1.062, 6.574, 1.349], [3.32, 8.84, 10.35], [1.49, 6.624, 7.9], [7.549, 3.026, 9.702], [1.46, 9.137, 2.801], [8.005, 7.405, 2.692], [10.271, 8.555, 1.063], [4.693, 3.614, 9.672], [10.056, 0.8, 0.809], [5.891, 8.999, 2.574], [8.372, 9.322, 9.063], [6.929, 7.25, 7.551], [9.496, 6.036, 4.449], [4.044, 9.726, 5.238]], "Ta": [[5.014, 5.409, 10.664], [2.626, 10.298, 6.486], [2.821, 7.94, 8.679], [5.552, 4.217, 5.139], [5.119, 8.715, 0.487], [5.618, 0.085, 2.682], [7.418, 7.61, 9.43], [2.544, 5.385, 6.912], [0.515, 1.07, 10.24], [1.993, 5.178, 2.429]], "Zr": [[4.773, 3.268, 2.286], [2.201, 1.38, 2.053], [8.011, 9.382, 3.74], [5.377, 8.431, 6.437], [8.944, 9.986, 0.233], [1.61, 8.844, 0.761], [6.055, 1.846, 10.619], [4.353, 2.415, 7.773], [8.398, 6.727, 6.087], [9.092, 3.392, 8.2], [0.343, 9.984, 4.218], [10.374, 8.856, 8.219], [8.197, 4.3, 0.291], [9.379, 1.436, 2.628], [6.155, 6.833, 3.28], [7.551, 0.171, 8.168], [10.004, 6.88, 2.607]]}}, "run_times": ["melt and quench on the learned potential PET-MAD-S 1.6 (with VASP's single points, to correct its pressure), 6 runs (101 atoms): 5,981 to 6,814 s each on 4 vCPUs (AMD EPYC, Intel Xeon).", "r²SCAN+rVV10 relaxation in VASP, 6 runs (101 atoms): 353 to 847 s each on 16 vCPUs (AMD EPYC, Intel Xeon).", "r²SCAN response to a field in VASP, 4 runs (101 atoms): 1,663 to 3,061 s each on 16 vCPUs (AMD EPYC, Intel Xeon).", "r²SCAN+rVV10 force constants in VASP, 4 runs (101 atoms): 606 to 889 s each on 16 vCPUs (AMD EPYC, Intel Xeon).", "r²SCAN+rVV10 elastic constants in VASP, 6 runs (101 atoms): 1,001 to 1,535 s each on 16 vCPUs (AMD EPYC).", "HSE06 levels in VASP, 4 runs (101 atoms): 192 to 318 s each on 16 vCPUs (AMD EPYC, Intel Xeon).", "r²SCAN optical spectrum in VASP, 4 runs (101 atoms): 606 to 1,236 s each on 16 vCPUs (AMD EPYC, Intel Xeon)."]}